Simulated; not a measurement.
{"formula": "Sc6AgIn5", "space_group": "P2/m", "property": "Bader charges", "method": {"name": "r²SCAN, with Bader's analysis of the density", "program": "our DFT code", "known_error": "In our tests on over 100 crystals, our DFT code's and VASP's mean charges of an element differed by 0.01 e in the median, and by about 0.3 e at most, in perchlorates, where our DFT code's match a calculation with all the electrons."}, "notes": ["Sites are numbered by element in the order of the structure's list, and are given only where an element's atoms differ by 0.05 e or more.", "A Bader charge is not an oxidation state: in a salt it's usually smaller, and in an alloy it also counts how the atoms share the space.", "Our own script averages the atoms' charges, and gives any maximum of the density on a bond between two like atoms of a non-metal or metalloid to those atoms.", "Electrons between the atoms, as in an electride, count as an atom's unless the density has a maximum there."], "caution": "The crystal's structure or ground state is in some doubt; see the notes after the results.", "structure": {"cell": {"a": 5.097, "b": 6.814, "c": 7.85, "beta": 104.58}, "sites": [["Sc", "2i", 0, 0.2469, 0], ["Sc", "4o", 0.3562, 0.2459, 0.6716], ["Ag", "1d", 0.5, 0, 0], ["In", "1e", 0.5, 0.5, 0], ["In", "2m", 0.1434, 0, 0.33], ["In", "2n", 0.1468, 0.5, 0.3381]], "relaxed_in": "r²SCAN", "starting_structure": "a guess, made by putting other elements into a known structure and scaling its cell"}, "values": {"mean_charges_e": {"Sc": 1.36, "Ag": -1.29, "In": -1.37}, "charges_of_unlike_sites_e": {"In1": -1.4, "In2": -1.42, "In3": -1.31}, "mean_basin_volumes_Å3": {"Sc": 13.3, "Ag": 27.4, "In": 31.3}}, "ground_state": {"method": "r²SCAN", "program": "our DFT code", "energy_above_hull_meV_per_atom": 25, "magnetic_order": "antiferromagnetic", "kind_of_order_is_decided_in_this_method": false}, "notes_on_the_results": {"notes": ["The remaining notes are on the crystal's structure and ground state.", "The crystal's relaxation began in space group Cmmm with 12 atoms in the primitive cell, and didn't keep that symmetry.", "Another structure of this formula, one from Alexandria in space group Cmmm, lies 8 meV per atom below the crystal.", "The magnetic order is undecided, since the lowest states are too close to rank with confidence. DFT often gives a metal weak moments that the real one lacks, so this one's may not be real."]}, "run_times": {"this_property": ["Our DFT code, r²SCAN single point with Bader charges (24 atoms, 210 k-points, spin-polarised): 2.1 min on 16 vCPUs (AMD EPYC)."]}}